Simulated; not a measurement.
{"formula": "CsBH4", "space_group": "P4_2/nmc", "property": "band gap", "method": {"name": "HSE06, without phonons or spin–orbit coupling, but for the values that name the coupling", "program": "dft"}, "notes": ["HSE06's band edges were sought on its k-mesh, at points where the ground state's bands lie at or near their edges, and where its own levels pointed to a narrower gap. So a place that symmetry doesn't fix is usually taken from those bands, and is only rough.", "Coordinates of k are in the reciprocal axes of the conventional cell."], "values": {"band_gap_eV": 6.93, "gap_type": "direct", "valence_top_at": "near k = (0, 0, 0.17)", "conduction_bottom_at": "near k = (0, 0, 0.17)", "least_direct_gap_eV": 6.93, "band_gap_with_spin_orbit_eV": 6.92}, "structure": {"origin_choice": 2, "cell": {"a": 5.187, "c": 7.329}, "sites": [["Cs", "2a", 0.75, 0.25, 0.75], ["B", "2b", 0.75, 0.25, 0.25], ["H", "8g", 0.25, 0.5569, 0.6534]], "relaxed_in": "r²SCAN", "starting_structure": "a calculated one from the Open Quantum Materials Database"}, "ground_state": {"method": "r²SCAN", "program": "dft", "energy_above_hull_meV_per_atom": 0, "band_gap_eV": 6.1, "magnetic_order": "none"}, "notes_on_the_results": {"notes": ["The valence bands are as high at Z, to within 0.01 eV.", "The gap with spin–orbit coupling is HSE06's, less the 0.01 eV that the coupling takes from the gap in r²SCAN on this structure."], "on_the_method": {"known_error": "In our tests on 19 crystals other than halides to which it gave over 6 eV, HSE06 missed the measured gap, mostly an edge of absorption, by 0.65 eV on average, and was usually too narrow."}}, "run_times": {"this_property": ["HSE06 single point with band energies (12 atoms, 32 k-points, bands at 1 k-point): 6 s on 16 vCPUs (Intel Xeon).", "r²SCAN+SOC single point with band energies (12 atoms, 54 k-points, with a search for the band edges over many further k-points): 5 s on 16 vCPUs (Intel Xeon).", "Together these used 2.9 vCPU-minutes.", "Of these, the runs added for a study of the band edges with spin–orbit coupling (methods run: r²SCAN+SOC) used 80 vCPU-seconds.", "A calculation may also rest on runs that weren't added for it."]}}